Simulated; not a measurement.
{"formula": "BaNbO(IO3)5", "space_group": "Cc", "property": "refractive index and optical absorption", "method": {"name": "r²SCAN by independent particles, moved to HSE06's gap, without excitons, local fields, phonons or spin–orbit coupling", "program": "dft", "known_error": "In our tests on 54 crystals with direct gaps over 1.2 eV, it missed the refractive index measured below the gap by 3% on average, while Abbe numbers were about a quarter too high, and absorption near the edge was often only half the measured."}, "notes": ["If p, d or f levels of I form a band edge, spin–orbit coupling mixes them, which can brighten a weak or forbidden transition, though not one that parity forbids.", "The onsets share the error of HSE06's gap. In our tests on 35 oxides of early transition metals to which it gave over 4 eV, HSE06's gap was always wider than the measured one, mostly an edge of absorption, by 1.0 eV on average.", "Coordinates of k are in the reciprocal axes of the conventional cell.", "The remaining notes are on the crystal's structure and ground state.", "In a wide-gap oxide of Ti, V, Nb, Ta, Mo or W, the gap in r²SCAN is typically 0 to 15% below the measured edge of absorption, by our tests."], "values": {"refractive_index_at_long_wavelengths": 2.03, "electronic_permittivity": 4.11, "refractive_index_at_589_nm": 2.08, "refractive_index_at_589_nm_by_polarisation": {"at 20° from a": 2.06, "along b": 2.09, "at 42° from c": 2.1}, "birefringence_at_long_wavelengths": 0.031, "birefringence_at_589_nm": 0.036, "abbe_number": 25, "onset_of_direct_absorption_at_1_per_μm_eV": 4.3, "onset_above_band_gap_eV": 0.03, "onset_of_direct_absorption_at_10_per_μm_eV": 4.62, "direct_absorption_at_589_nm_per_μm": 0, "efficiency_of_an_ideal_solar_cell_0.5_μm_thick_by_direct_absorption_percent": 0.0}, "structure": {"cell": {"a": 14.063, "b": 7.515, "c": 14.913, "beta": 112.68}, "sites": [["Ba", "4a", -0.0006, 0.1449, -0.0001], ["Nb", "4a", 0.188, 0.472, 0.9095], ["I", "4a", 0.0381, 0.3279, 0.6674], ["I", "4a", 0.0526, 0.1569, 0.2804], ["I", "4a", 0.2553, 0.1524, 0.5734], ["I", "4a", 0.2953, 0.2955, 0.2255], ["I", "4a", 0.3488, 0.1269, 0.8843], ["O", "4a", 0.0244, 0.0926, 0.6449], ["O", "4a", 0.0656, 0.366, 0.3544], ["O", "4a", 0.1107, 0.2981, 0.8011], ["O", "4a", 0.1239, 0.1116, 0.4966], ["O", "4a", 0.1543, 0.3639, 0.9959], ["O", "4a", 0.2039, 0.3872, 0.2748], ["O", "4a", 0.214, 0.1074, 0.1671], ["O", "4a", 0.2368, 0.2898, 0.664], ["O", "4a", 0.2481, 0.0201, 0.9083], ["O", "4a", 0.2773, 0.3371, 0.4945], ["O", "4a", 0.325, 0.3568, 0.9242], ["O", "4a", 0.3789, 0.1885, 0.3373], ["O", "4a", 0.412, 0.1331, 0.1678], ["O", "4a", 0.453, 0.4401, 0.8123], ["O", "4a", 0.4576, 0.0668, 0.9925], ["O", "4a", 0.4788, 0.2376, 0.6659]], "relaxed_in": "r²SCAN", "starting_structure": "a measured one from the Crystallography Open Database"}, "ground_state": {"method": "r²SCAN", "program": "dft", "energy_above_hull_meV_per_atom": 0, "magnetic_order": "none"}, "notes_on_the_results": {"notes": ["Every transition is moved up by 0.95 eV, which makes the least direct gap 4.30 eV, as in HSE06. The band gap in HSE06 is 4.27 eV, and without phonons nothing is absorbed between the two.", "The transition across r²SCAN's least direct gap, at the zone-boundary point k = (0.5, 0.5, −0.5), is weak: its Kane energy 2|p|²/m is 0.19 eV, as a mean over polarisations. The first transition at that point whose mean Kane energy is 1 eV or more lies 0.97 eV higher.", "The polarisations' onsets lie close together: their spread, from where one reaches 1 per μm to where all do, is 0.05 eV.", "Up to 11 eV, the mean ε₂, smoothed by 0.1 eV, has a peak of 5.3 at 6.4 eV."]}, "run_times": {"this_property": ["HSE06 single point with band energies (46 atoms, 15 k-points, bands at 7 k-points): 1.7 min on 32 vCPUs (AMD EPYC).", "r²SCAN single point with independent-particle optics (46 atoms, 24 k-points, 373 bands, k·p interpolation between the k-points): 94 s on 16 vCPUs (AMD EPYC).", "r²SCAN single point with independent-particle optics (46 atoms, 24 k-points, 1 k-point for the optics, 95 empty bands): 64 s on 16 vCPUs (AMD EPYC).", "Together these used 97 vCPU-minutes."]}}